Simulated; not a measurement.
{"material": "Ge/GaAs₀.₆₂₅P₀.₃₇₅ on Ge(110)", "family": "junctions between semiconductors of different families", "design": {"substrate": "Ge", "face": "110", "first": "Ge", "second": "GaAs0.625P0.375"}, "junction": "Ge/GaAs₀.₆₂₅P₀.₃₇₅ on Ge(110)", "substrate": "Ge", "face": "110", "method": "VASP. Each layer is strained to the substrate's lattice and relaxed in r²SCAN+rVV10. Its band edges are HSE06's, plus the shift that spin–orbit coupling gives the valence edge in r²SCAN. A superlattice of the two, relaxed in r²SCAN, lines them up. An alloy's conduction edge is the centre of its lowest unfolded valley. Its valence edge comes from the centre of its cell's three top levels, split again by the standard three-band formula, with its parents' calculated splitting under this strain and the cell's own strength of spin–orbit coupling.", "check_against_measurements": {"summary": "Against 14 measured junctions between families, the barrier for holes missed by 0.38 eV on average and by up to 0.75. Ten have germanium or its tin alloy as one side, six of them from one laboratory, and all ten steps came out too large in size. Only two join a III–V to a II–VI, and both came out about 0.2 eV too small. The other two, with silicon and copper chloride, came out 0.6 eV too small, and silicon-rich layers were left out of these rules after that was seen. Ten were measured on (001), where the offset depends on the interface's make-up, and all were calculated on (110). Barriers for electrons missed by 0.34 on average, their changes were no better than predicting none, and the gaps weren't scored.", "properties": {"barrier for holes": {"bar": "missed, with values 0.38 eV off on average against a bar of 0.34, though its error in a change is 0.17 where predicting no change has 0.49", "least_change_taken_as_resolved": "0.65 eV"}}, "failed": {"barrier for electrons": "an error in a change of 0.34 eV, against a bar of 0.17 and 0.33 for predicting no change"}}, "limits": "The atoms are at rest and the interfaces abrupt. Each layer is taken as coherent and uniform, whether or not it could be grown so. This method's gaps are mostly too small, by up to about 0.3 eV in cubic III–V compounds, 0.5 in cubic II–VI ones and 0.9 in ZnO, so it can close a narrow gap that is really open. Real interfaces between families mix and dope each other, which is left out. Against the centre of the top levels in cells of 256 atoms, in r²SCAN without spin–orbit coupling, an alloy's valence edge was mostly within 0.04 eV, but up to 0.12 too low in alloys of very unlike anions, whose highest, partly localised level lay up to 0.18 above it. The small cell also mixes the valleys, so the conduction edge can lie 0.3 eV above the cell's lowest level, and is then uncertain by about 0.1.", "definition": "A barrier is the step in energy that a carrier meets in passing from the first layer into the second, as the mean of the superlattice's two interfaces. For electrons it is the second layer's conduction edge less the first's, and for holes the first layer's valence edge less the second's.", "barriers_eV": {"HSE06": {"electrons": 0.135, "holes": 0.654}, "HSE06 with spin–orbit coupling": {"electrons": 0.135, "holes": 0.702}}, "alignment_as_calculated": "of type I, with both carriers in the first layer, though its smaller barrier is near enough to zero for the method's error to change the type", "first_layer": {"material": "Ge", "cell": "four atoms", "unstrained_a_by_Vegards_law_A": 5.65, "mean_strain_in_plane_percent": 0.0, "strain_along_growth_axis_percent": -0.0, "mean_tensile_stress_in_plane_GPa": -0.1, "mean_bond_lengths_A": {"Ge–Ge": 2.447}, "band_gap_eV": {"HSE06": 0.812, "HSE06 with spin–orbit coupling": 0.716}, "HSE06_valleys_above_conduction_edge_eV": {"L": [-0.0, -0.0, 0.0, 0.0], "Γ": [0.09], "Δ": [0.24, 0.24, 0.24], "X": [0.44, 0.44, 0.44]}, "r2SCAN_splitting_of_top_two_valence_bands_eV": 0.0, "structure_before_relaxing": {"cell_A": [[3.995, 0.0, 0.0], [0.0, 5.65, 0.0], [0.0, 0.0, 3.995]], "symbols": ["Ge", "Ge", "Ge", "Ge"], "positions_A": [[0.0, 0.0, 0.999], [0.0, 1.412, 2.996], [1.998, 2.825, 2.996], [1.998, 4.238, 0.999]]}, "structure_after_relaxing": {"cell_A": [[3.995, 0.0, 0.0], [0.0, 5.65, 0.0], [0.0, 0.0, 3.995]], "symbols": ["Ge", "Ge", "Ge", "Ge"], "positions_A": [[0.0, 0.0, 0.999], [0.0, 1.412, 2.996], [1.998, 2.825, 2.996], [1.998, 4.238, 0.999]]}}, "second_layer": {"material": "GaAs0.625P0.375", "cell": "one special quasirandom structure of 32 atoms", "unstrained_a_by_Vegards_law_A": 5.57, "mean_strain_in_plane_percent": 1.44, "strain_along_growth_axis_percent": -0.76, "mean_tensile_stress_in_plane_GPa": 2.5, "mean_bond_lengths_A": {"Ga–As": 2.454, "Ga–P": 2.389}, "band_gap_eV": {"HSE06": 1.601, "HSE06 with spin–orbit coupling": 1.552}, "HSE06_valleys_above_conduction_edge_eV": {"Γ": [0.0], "L": [0.12, 0.12, 0.32, 0.32], "Δ": [0.37, 0.37, 0.39], "X": [0.4, 0.4, 0.39]}, "splitting_of_top_two_valence_bands_from_its_parents_under_this_strain_eV": 0.119, "small_cells_own_highest_level_above_the_valence_edge_eV": 0.023, "structure_before_relaxing": {"cell_A": [[7.99, 0.0, 0.0], [0.0, 11.3, 0.0], [0.0, 0.0, 7.81]], "symbols": ["Ga", "As", "Ga", "As", "Ga", "As", "Ga", "As", "Ga", "As", "Ga", "As", "Ga", "As", "Ga", "P", "Ga", "As", "Ga", "As", "Ga", "As", "Ga", "P", "Ga", "P", "Ga", "P", "Ga", "P", "Ga", "P"], "positions_A": [[0.0, 0.0, 0.976], [0.0, 1.412, 2.929], [1.998, 2.825, 2.929], [1.998, 4.238, 0.976], [0.0, 0.0, 4.881], [0.0, 1.412, 6.834], [1.998, 2.825, 6.834], [1.998, 4.238, 4.881], [0.0, 5.65, 0.976], [0.0, 7.062, 2.929], [1.998, 8.475, 2.929], [1.998, 9.888, 0.976], [0.0, 5.65, 4.881], [0.0, 7.062, 6.834], [1.998, 8.475, 6.834], [1.998, 9.888, 4.881], [3.995, 0.0, 0.976], [3.995, 1.412, 2.929], [5.993, 2.825, 2.929], [5.993, 4.238, 0.976], [3.995, 0.0, 4.881], [3.995, 1.412, 6.834], [5.993, 2.825, 6.834], [5.993, 4.238, 4.881], [3.995, 5.65, 0.976], [3.995, 7.062, 2.929], [5.993, 8.475, 2.929], [5.993, 9.888, 0.976], [3.995, 5.65, 4.881], [3.995, 7.062, 6.834], [5.993, 8.475, 6.834], [5.993, 9.888, 4.881]]}, "structure_after_relaxing": {"cell_A": [[7.99, 0.0, 0.0], [0.0, 11.3, 0.0], [0.0, 0.0, 7.817]], "symbols": ["Ga", "As", "Ga", "As", "Ga", "As", "Ga", "As", "Ga", "As", "Ga", "As", "Ga", "As", "Ga", "P", "Ga", "As", "Ga", "As", "Ga", "As", "Ga", "P", "Ga", "P", "Ga", "P", "Ga", "P", "Ga", "P"], "positions_A": [[-0.055, -0.057, 0.977], [-0.016, 1.395, 2.947], [2.003, 2.805, 2.933], [2.013, 4.27, 0.977], [-0.001, -0.103, 4.886], [-0.016, 1.395, 6.825], [2.003, 2.805, 6.838], [2.01, 4.27, 4.886], [-0.001, 5.667, 0.977], [-0.013, 7.097, 2.947], [2.047, 8.456, 2.981], [2.012, 9.873, 0.977], [-0.053, 5.62, 4.886], [-0.013, 7.097, 6.825], [2.047, 8.456, 6.79], [2.014, 9.868, 4.886], [4.048, -0.035, 0.977], [4.01, 1.398, 2.947], [5.986, 2.854, 2.983], [5.978, 4.27, 0.977], [3.997, -0.083, 4.886], [4.01, 1.398, 6.824], [5.986, 2.854, 6.788], [5.977, 4.27, 4.886], [3.998, 5.739, 0.977], [4.011, 7.093, 2.946], [5.946, 8.502, 2.934], [5.976, 9.869, 0.977], [4.046, 5.693, 4.886], [4.011, 7.093, 6.826], [5.946, 8.502, 6.837], [5.977, 9.87, 4.886]]}}, "superlattice_before_relaxing": {"cell_A": [[7.99, 0.0, 0.0], [0.0, 11.3, 0.0], [0.0, 0.0, 31.615]], "symbols": ["Ge", "Ge", "Ge", "Ge", "Ge", "Ge", "Ge", "Ge", "Ge", "Ge", "Ge", "Ge", "Ge", "Ge", "Ge", "Ge", "Ge", "Ge", "Ge", "Ge", "Ge", "Ge", "Ge", "Ge", "Ge", "Ge", "Ge", "Ge", "Ge", "Ge", "Ge", "Ge", "Ge", "Ge", "Ge", "Ge", "Ge", "Ge", "Ge", "Ge", "Ge", "Ge", "Ge", "Ge", "Ge", "Ge", "Ge", "Ge", "Ge", "Ge", "Ge", "Ge", "Ge", "Ge", "Ge", "Ge", "Ge", "Ge", "Ge", "Ge", "Ge", "Ge", "Ge", "Ge", "Ga", "As", "Ga", "As", "Ga", "As", "Ga", "As", "Ga", "As", "Ga", "As", "Ga", "As", "Ga", "P", "Ga", "As", "Ga", "As", "Ga", "As", "Ga", "P", "Ga", "P", "Ga", "P", "Ga", "P", "Ga", "P", "Ga", "As", "Ga", "As", "Ga", "As", "Ga", "As", "Ga", "As", "Ga", "As", "Ga", "As", "Ga", "P", "Ga", "As", "Ga", "As", "Ga", "As", "Ga", "P", "Ga", "P", "Ga", "P", "Ga", "P", "Ga", "P"], "positions_A": [[7.99, 0.0, 0.999], [7.99, 1.412, 2.996], [1.998, 2.825, 2.996], [1.998, 4.238, 0.999], [7.99, 0.0, 4.994], [7.99, 1.412, 6.992], [1.998, 2.825, 6.992], [1.998, 4.238, 4.994], [7.99, 0.0, 8.989], [7.99, 1.412, 10.987], [1.998, 2.825, 10.987], [1.998, 4.238, 8.989], [7.99, 0.0, 12.984], [7.99, 1.412, 14.982], [1.998, 2.825, 14.982], [1.998, 4.238, 12.984], [7.99, 5.65, 0.999], [7.99, 7.062, 2.996], [1.998, 8.475, 2.996], [1.998, 9.888, 0.999], [7.99, 5.65, 4.994], [7.99, 7.062, 6.992], [1.998, 8.475, 6.992], [1.998, 9.888, 4.994], [7.99, 5.65, 8.989], [7.99, 7.062, 10.987], [1.998, 8.475, 10.987], [1.998, 9.888, 8.989], [7.99, 5.65, 12.984], [7.99, 7.062, 14.982], [1.998, 8.475, 14.982], [1.998, 9.888, 12.984], [3.995, 0.0, 0.999], [3.995, 1.412, 2.996], [5.993, 2.825, 2.996], [5.993, 4.238, 0.999], [3.995, 0.0, 4.994], [3.995, 1.412, 6.992], [5.993, 2.825, 6.992], [5.993, 4.238, 4.994], [3.995, 0.0, 8.989], [3.995, 1.412, 10.987], [5.993, 2.825, 10.987], [5.993, 4.238, 8.989], [3.995, 0.0, 12.984], [3.995, 1.412, 14.982], [5.993, 2.825, 14.982], [5.993, 4.238, 12.984], [3.995, 5.65, 0.999], [3.995, 7.062, 2.996], [5.993, 8.475, 2.996], [5.993, 9.888, 0.999], [3.995, 5.65, 4.994], [3.995, 7.062, 6.992], [5.993, 8.475, 6.992], [5.993, 9.888, 4.994], [3.995, 5.65, 8.989], [3.995, 7.062, 10.987], [5.993, 8.475, 10.987], [5.993, 9.888, 8.989], [3.995, 5.65, 12.984], [3.995, 7.062, 14.982], [5.993, 8.475, 14.982], [5.993, 9.888, 12.984], [7.935, 11.243, 16.958], [7.974, 1.395, 18.927], [2.003, 2.805, 18.914], [2.013, 4.27, 16.958], [7.989, 11.197, 20.866], [7.974, 1.395, 22.806], [2.003, 2.805, 22.819], [2.01, 4.27, 20.866], [7.99, 5.667, 16.958], [7.977, 7.097, 18.928], [2.047, 8.456, 18.962], [2.012, 9.873, 16.958], [7.937, 5.62, 20.866], [7.977, 7.097, 22.805], [2.047, 8.456, 22.771], [2.014, 9.868, 20.866], [4.048, 11.265, 16.958], [4.01, 1.398, 18.928], [5.986, 2.854, 18.964], [5.978, 4.27, 16.958], [3.997, 11.217, 20.866], [4.01, 1.398, 22.805], [5.986, 2.854, 22.769], [5.977, 4.27, 20.866], [3.998, 5.739, 16.958], [4.011, 7.093, 18.927], [5.946, 8.502, 18.915], [5.976, 9.869, 16.958], [4.046, 5.693, 20.866], [4.011, 7.093, 22.806], [5.946, 8.502, 22.818], [5.977, 9.87, 20.866], [7.935, 11.243, 24.775], [7.974, 1.395, 26.744], [2.003, 2.805, 26.731], [2.013, 4.27, 24.775], [7.989, 11.197, 28.684], [7.974, 1.395, 30.623], [2.003, 2.805, 30.636], [2.01, 4.27, 28.684], [7.99, 5.667, 24.775], [7.977, 7.097, 26.745], [2.047, 8.456, 26.779], [2.012, 9.873, 24.775], [7.937, 5.62, 28.684], [7.977, 7.097, 30.623], [2.047, 8.456, 30.588], [2.014, 9.868, 28.684], [4.048, 11.265, 24.775], [4.01, 1.398, 26.745], [5.986, 2.854, 26.781], [5.978, 4.27, 24.775], [3.997, 11.217, 28.684], [4.01, 1.398, 30.622], [5.986, 2.854, 30.586], [5.977, 4.27, 28.684], [3.998, 5.739, 24.775], [4.011, 7.093, 26.744], [5.946, 8.502, 26.732], [5.976, 9.869, 24.775], [4.046, 5.693, 28.684], [4.011, 7.093, 30.623], [5.946, 8.502, 30.635], [5.977, 9.87, 28.684]]}, "superlattice_after_relaxing": {"cell_A": [[7.99, 0.0, 0.0], [0.0, 11.3, 0.0], [0.0, 0.0, 31.615]], "symbols": ["Ge", "Ge", "Ge", "Ge", "Ge", "Ge", "Ge", "Ge", "Ge", "Ge", "Ge", "Ge", "Ge", "Ge", "Ge", "Ge", "Ge", "Ge", "Ge", "Ge", "Ge", "Ge", "Ge", "Ge", "Ge", "Ge", "Ge", "Ge", "Ge", "Ge", "Ge", "Ge", "Ge", "Ge", "Ge", "Ge", "Ge", "Ge", "Ge", "Ge", "Ge", "Ge", "Ge", "Ge", "Ge", "Ge", "Ge", "Ge", "Ge", "Ge", "Ge", "Ge", "Ge", "Ge", "Ge", "Ge", "Ge", "Ge", "Ge", "Ge", "Ge", "Ge", "Ge", "Ge", "Ga", "As", "Ga", "As", "Ga", "As", "Ga", "As", "Ga", "As", "Ga", "As", "Ga", "As", "Ga", "P", "Ga", "As", "Ga", "As", "Ga", "As", "Ga", "P", "Ga", "P", "Ga", "P", "Ga", "P", "Ga", "P", "Ga", "As", "Ga", "As", "Ga", "As", "Ga", "As", "Ga", "As", "Ga", "As", "Ga", "As", "Ga", "P", "Ga", "As", "Ga", "As", "Ga", "As", "Ga", "P", "Ga", "P", "Ga", "P", "Ga", "P", "Ga", "P"], "positions_A": [[7.987, 0.013, 1.026], [7.992, 1.506, 2.974], [2.002, 2.926, 3.0], [2.003, 4.277, 0.965], [7.99, 0.092, 4.977], [7.989, 1.5, 6.98], [1.998, 2.912, 7.0], [1.996, 4.321, 5.004], [7.99, 0.087, 8.977], [7.991, 1.501, 10.971], [1.998, 2.917, 10.993], [1.998, 4.328, 8.994], [7.99, 0.098, 12.969], [7.981, 1.431, 15.011], [2.001, 2.84, 14.955], [1.996, 4.325, 13.0], [7.99, 5.682, 1.036], [7.992, 7.151, 2.995], [1.997, 8.567, 2.995], [2.007, 9.906, 0.956], [7.99, 5.735, 4.988], [7.989, 7.152, 6.981], [1.997, 8.564, 6.991], [1.997, 9.975, 4.994], [7.99, 5.739, 8.976], [7.991, 7.146, 10.973], [1.997, 8.56, 10.992], [1.998, 9.974, 8.992], [7.987, 5.745, 12.972], [7.985, 7.101, 14.997], [1.997, 8.502, 14.945], [1.996, 9.981, 12.988], [3.998, 0.027, 1.052], [3.994, 1.508, 2.997], [5.989, 2.923, 2.985], [5.989, 4.278, 0.95], [3.996, 0.086, 4.987], [3.996, 1.499, 6.983], [5.992, 2.913, 6.992], [5.994, 4.321, 4.992], [3.995, 0.087, 8.978], [3.994, 1.501, 10.969], [5.992, 2.912, 10.989], [5.992, 4.327, 8.99], [3.995, 0.092, 12.96], [4.004, 1.431, 14.992], [5.989, 2.856, 14.951], [5.994, 4.328, 12.99], [3.997, 5.715, 0.965], [3.994, 7.154, 2.964], [5.993, 8.563, 2.999], [5.983, 9.906, 0.962], [3.995, 5.732, 4.967], [3.996, 7.151, 6.97], [5.993, 8.566, 6.998], [5.994, 9.974, 4.997], [3.995, 5.742, 8.976], [3.994, 7.144, 10.984], [5.993, 8.557, 11.009], [5.992, 9.972, 9.005], [3.998, 5.742, 12.993], [3.999, 7.103, 15.025], [5.992, 8.531, 14.995], [5.994, 9.982, 13.006], [7.934, 11.221, 16.93], [7.972, 1.301, 18.951], [2.0, 2.698, 18.92], [2.006, 4.205, 16.988], [7.989, 11.108, 20.884], [7.975, 1.314, 22.816], [2.002, 2.727, 22.812], [2.012, 4.191, 20.857], [7.991, 5.627, 16.927], [7.977, 7.011, 18.935], [2.046, 8.366, 18.97], [2.005, 9.841, 16.994], [7.938, 5.539, 20.875], [7.978, 7.014, 22.816], [2.047, 8.374, 22.775], [2.015, 9.785, 20.87], [4.051, 11.233, 16.909], [4.012, 1.303, 18.933], [5.989, 2.753, 18.983], [5.985, 4.21, 17.001], [3.997, 11.134, 20.877], [4.009, 1.319, 22.813], [5.986, 2.772, 22.772], [5.977, 4.19, 20.871], [3.996, 5.671, 16.999], [4.013, 7.01, 18.967], [5.948, 8.416, 18.922], [5.984, 9.826, 16.981], [4.047, 5.614, 20.894], [4.011, 7.013, 22.824], [5.947, 8.418, 22.816], [5.977, 9.787, 20.869], [7.935, 11.162, 24.784], [7.973, 1.312, 26.756], [2.003, 2.72, 26.722], [2.014, 4.187, 24.77], [7.99, 11.098, 28.687], [7.983, 1.354, 30.594], [1.999, 2.783, 30.66], [2.013, 4.187, 28.665], [7.99, 5.584, 24.788], [7.977, 7.019, 26.758], [2.047, 8.376, 26.769], [2.011, 9.795, 24.772], [7.94, 5.524, 28.689], [7.984, 7.037, 30.616], [2.051, 8.427, 30.62], [2.015, 9.779, 28.673], [4.047, 11.186, 24.785], [4.011, 1.316, 26.761], [5.986, 2.772, 26.774], [5.978, 4.189, 24.773], [3.996, 11.124, 28.698], [4.002, 1.358, 30.616], [5.99, 2.821, 30.611], [5.975, 4.185, 28.67], [3.998, 5.658, 24.784], [4.012, 7.017, 26.743], [5.946, 8.423, 26.711], [5.976, 9.791, 24.764], [4.043, 5.605, 28.67], [4.004, 7.026, 30.596], [5.941, 8.44, 30.619], [5.976, 9.78, 28.657]]}, "run_times": ["r²SCAN+rVV10 relaxation of a strained layer in VASP, 2 runs (4 to 32 atoms): 65 to 1,302 s each on 16 vCPUs (Intel Xeon).", "r²SCAN and HSE06 levels of a strained layer in VASP, 2 runs (4 to 32 atoms): 246 to 1,620 s each on 16 vCPUs (AMD EPYC, Intel Xeon).", "r²SCAN levels of a strained layer, without and with spin–orbit coupling, in VASP, 2 runs (4 to 32 atoms): 62 to 630 s each on 16 vCPUs (Intel Xeon).", "r²SCAN relaxation of the superlattice in VASP, 2 runs (128 atoms): 1,819 to 6,052 s each on 60 vCPUs (AMD EPYC)."]}